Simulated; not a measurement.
{"formula": "BaMg5Bi4", "space_group": "P-3m1", "property": "point defect", "of": {"defect": "interstitial Ba"}, "method": {"name": "r²SCAN+rVV10 supercell at one k-point, searched from several starting structures in PBEsol, corrected for its size, and set against HSE06's band edges", "program": "VASP 6.6.1, with our DFT code for the band edges and the permittivity, and pydefect 0.10.1 for the correction"}, "notes": ["Charges from +2 to 0 were calculated, in a supercell of 60 atoms whose images lie 9.5 Å apart. There, at one mean-value k-point, away from Γ, VASP relaxed seven defect structures with PBEsol, and then, with r²SCAN+rVV10, the best at each charge that the defect held. A relaxation stops, often at its first step in the second functional, once it is predicted to gain under 4 meV more in the first or 8 meV in the second, and that gain is counted. One that runs out of steps may have up to 50 meV left. The size correction (after Kumagai and Oba) uses a static permittivity of 23 to 24 by axis.", "Only its likeliest places were calculated, so a lower one may have been missed. Only the nearest neighbours are listed, so longer bonds may be left out.", "The remaining notes are on the crystal's structure and ground state.", "Without spin–orbit coupling, the gap in r²SCAN+rVV10 of a compound of Pb, Bi or Po can be far wider than the real one, as it is in PbTe and Bi₂Te₃.", "With spin–orbit coupling a gap in r²SCAN+rVV10 is usually too narrow, so it needn't be nearer the real one than the gap without."], "caution": "Some of these results are doubtful; see the notes after them.", "values": {"host_band_gap_eV": 0.59, "stable_charges": [2, 1, 0], "further_charges_may_be_stable": true, "transition_levels": [{"charges": "+2/+1", "above_valence_band_eV": 0.56, "below_conduction_band_eV": 0.03, "kind": "shallow donor"}, {"charges": "+1/0", "above_valence_band_eV": 0.58, "below_conduction_band_eV": 0.01, "kind": "shallow donor"}], "formation_energy_with_fermi_level_at_valence_band_top_eV": {"+2": 2.35, "+1": 2.91, "0": 3.49}, "formation_energy_with_fermi_level_in_mid_gap_eV": 2.94, "growth_for_these_energies": {"favours_the_defect": "most", "chemical_potentials_from_elements_at_0_K_eV": {"Ba": -2.41}, "in_equilibrium_with": ["the phases into which the crystal would decompose, in its place", "elemental Mg", "solid Mg₃Bi₂ from the Materials Project", "solid BaMg₂Bi₂ from the Materials Project"]}, "opposite_growth": {"chemical_potentials_from_elements_at_0_K_eV": {"Ba": -2.93}, "in_equilibrium_with": ["the phases into which the crystal would decompose, in its place", "elemental Bi", "solid Mg₃Bi₂ from the Materials Project", "solid BaMg₂Bi₂ from the Materials Project"], "adds_to_formation_energy_eV": 0.52}}, "structure": {"cell": {"a": 4.756, "c": 15.643}, "sites": [["Ba", "1a", 0, 0, 0], ["Mg", "1b", 0, 0, 0.5], ["Mg", "2d", "1/3", "2/3", 0.2048], ["Mg", "2d", "1/3", "2/3", 0.67], ["Bi", "2d", "1/3", "2/3", 0.3962], ["Bi", "2d", "1/3", "2/3", 0.8581]], "relaxed_in": "r²SCAN+rVV10", "starting_structure": "a calculated one, made by putting other elements into a structure from the Materials Project or the Crystallography Open Database and relaxing it with the learned potential PET-OMat"}, "ground_state": {"method": "r²SCAN+rVV10", "program": "our DFT code", "energy_above_hull_meV_per_atom": 7, "magnetic_order": "none"}, "notes_on_the_results": {"notes": ["Aligned by the mean electrostatic potential, HSE06's valence-band top lies 0.15 eV below r²SCAN+rVV10's, and its conduction-band bottom 0.02 eV below r²SCAN+rVV10's, whose gap is 0.46 eV with the supercell's settings. Spin–orbit coupling is left out, and may narrow that gap by up to about 1 eV. Unless it is said below, a deep level stays put while those edges move, so its depth changes by that edge's shift.", "The level (+2/+1) is shallow: no deeper state of its electron was found by a search that began in PBEsol, and a hydrogen-like model with a calculated band mass of 0.3 free-electron masses binds it by roughly 0.029 eV. The level (+1/0) is shallow: no deeper state of its electron was found by a search that began in PBEsol, and a hydrogen-like model with a calculated band mass of 0.3 free-electron masses binds it by under 0.01 eV.", "At a charge of +2, it has 7 Mg at 3.22 to 3.84 Å, 6 Bi at 3.40 to 3.45 Å and 1 Ba at 4.29 Å.", "These energies put the crystal 7 meV per atom above its competing phases of other formulas, which is within the functional's error, so it is taken as level with them, which narrows the chemical potentials' range or fixes them. From its element at 0 K, whatever else that would form, it costs 2.41 eV less.", "No run was made at a negative charge, since the search stops where PBEsol shows no level of the defect's own for more electrons, so such a state isn't ruled out."], "on_the_method": {"known_error": "This sort of defect wasn't checked systematically, but donors' levels deeper than 0.1 eV were 0.4 eV from measured ones on average, and anion vacancies' 0.6 eV; formation energies were 0.5 eV off for Schottky and Frenkel pairs, nearly all in halides, and a like calculation of neutral oxygen vacancies was 0.8 eV off."}}, "run_times": {"this_property": ["Our DFT code, r²SCAN single point, 2 runs (10 atoms): 6 s (36 k-points) and 8 s (144 k-points) on 4 vCPUs (AMD EPYC).", "Our DFT code, r²SCAN single point with band energies (10 atoms, 98 k-points, bands at 76 k-points): 11 s on 16 vCPUs (AMD EPYC).", "Our DFT code, r²SCAN single point with band energies, 3 runs (10 atoms, 98 k-points): from 8 s (bands at 5 k-points) to 12 s (bands at 26 k-points) on 4 vCPUs (AMD EPYC), summing to 31 s.", "Our DFT code, HSE06 single point with band energies (10 atoms, 72 k-points, bands at 1 k-point): 69 s on 16 vCPUs (AMD EPYC).", "Our DFT code, r²SCAN single point with band energies (10 atoms, 72 k-points, bands at 4 k-points): 5 s on 4 vCPUs (AMD EPYC).", "Our DFT code, r²SCAN DFPT Γ-point phonons, permittivity and Born charges with their ground state (10 atoms, 144 k-points, 1,125-point k-mesh for the density and further k-points of its own for the field's response): 2.6 min on 16 vCPUs (AMD EPYC).", "pydefect, finite-size charge corrections, 6 runs: 2 s each on 4 vCPUs (Intel Xeon), summing to 12 s.", "Its runs, timed or not, include those on the perfect crystal, and any on an element, but not those behind its hull of competing phases."]}}